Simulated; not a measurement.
{"material": "amorphous P₀.₉Y₀.₁O₂.₄ on GaN", "family": "amorphous insulators on GaN and silicon carbide", "design": {"channel": "GaN", "host": "P", "guest": "Y", "share": 0.1, "nitrogen": 0}, "what": "band alignment of amorphous P₀.₉Y₀.₁O₂.₄ on GaN(0001)", "method": "The line-up is the mean of 10 stacks in r²SCAN, and the insulator's edges are the median of 6 vibrating cells in dielectric-dependent PBE0. All were quenched with the learned potential PET-MAD. The channel's edges are HSE06's, with spin–orbit coupling. The code is our DFT code, but for the channel's lattice and spin–orbit shift and the permittivity, which are VASP's. The interfaces are abrupt, with no interlayer. A stack has a gap if r²SCAN gives it over 0.3 eV at its one k-point. The others are averaged in, and the barriers are unsound if they are the majority. The optical permittivity is from r²SCAN in VASP.", "check_against_measurements": {"summary": "Barriers for holes were compared with 18 photoemission values from three groups, mostly of simple oxides on GaN. A change of insulator within one group's values was 0.63 eV off, against 1.03 eV for predicting no change, but among the metal oxides alone it was hardly better than predicting no change. Barriers for electrons failed the same check (1.6 eV off, no better than no change), and oxynitrides, the interface's own dipole and the other properties are unchecked.", "properties": {"barrier for holes": {"bar": "missed, with an error in a change of 0.63 eV, where 0.5 was allowed and predicting no change gives 1.03", "least_change_taken_as_resolved": "0.65 eV"}}, "failed": {"barrier for electrons": "an error in a change of 1.63 eV, against a bar of 0.50 and 1.60 for predicting no change"}}, "known_limit": "Against 12 measured cases on GaN and SiC, ten of this method's conduction edges were within about 0.8 eV, as often high as low. MgO's was about 3 eV too low, and that of an oxide of Al and Ti 1.5 eV too high. So a change in the barrier for electrons between insulators was no better than predicting none.", "caveats": ["By our own rule, a cell is partly crystallised if its cations' strongest Bragg peak is over half a perfect crystal's. Glassy ones have 0.15 to 0.4 of it, and some lie between.", "The hybrid's gaps of these glasses can miss those of real films by about 2 eV either way. Silica's is 9.9 eV against a measured 8.9 (Afanas'ev and Stesmans, 2000), and MgO's barriers on GaN are 2.3 eV for holes and 0.1 for electrons, against a measured 1.2 and 2.8 (Supardan and colleagues, 2019)."], "percent_of_stacks_with_a_gap": 70.0, "channel_gap_ev": 3.154, "values": {"electron_barrier_ev": 4.831, "hole_barrier_ev": 1.055, "insulator_gap_ev": 9.04, "density_g_cm3": 2.063, "optical_permittivity": 2.01}, "standard_errors_of_sampling": {"electron_barrier_ev": 0.273, "hole_barrier_ev": 0.269, "insulator_gap_ev": 0.228, "density_g_cm3": 0.061, "optical_permittivity": 0.032}, "partly_crystallised_but_counted_with_the_rest": {"stacks": "0 of 10", "cells_of_the_glass": "0 of 6"}, "definitions": "The barrier for holes is the channel's valence edge less the insulator's, and that for electrons is the insulator's conduction edge less the channel's. By our own rule, the glass's valence edge passes over one filled level for every 20 anions, which in oxides usually puts it 0.2 to 0.7 eV under the highest, and with nitrogen can put it further. Its conduction edge passes over up to as many empty levels that are spread over fewer than ten atoms.", "run_times": ["r²SCAN and HSE06 on the channel's crystal in our DFT code (4 atoms): 11 s on 16 vCPUs (Intel Xeon).", "melt, quench and vibrations of the glass with PET-MAD, 6 runs (109 atoms): 833 to 933 s each on 4 vCPUs (Intel Xeon).", "r²SCAN relaxation of the glass in our DFT code, 6 runs (109 atoms): 561 to 1,799 s each on 16 vCPUs (AMD EPYC, Intel Xeon).", "levels of the glass in our DFT code, once with HSE06 and twice with dielectric-dependent PBE0, 6 runs (109 atoms): 258 to 382 s each on 16 vCPUs (AMD EPYC, Intel Xeon).", "melt and quench of the insulator on the channel with PET-MAD, 10 runs (286 atoms): 1,004 to 1,960 s each on 16 vCPUs (AMD EPYC, Intel Xeon).", "r²SCAN relaxation of the stack in our DFT code, 10 runs (376 atoms): 551 to 1,233 s each on 16 vCPUs (AMD EPYC, Intel Xeon)."]}